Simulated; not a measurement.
{"formula": "Ba5Ga6F2", "space_group": "P-3c1", "property": "electric field gradients and quadrupole couplings", "method": {"name": "r²SCAN", "program": "dft", "known_error": "In our tests on 74 crystals, 83 quadrupole couplings of various elements lay typically 10% from the measured ones, and within 25% four times in five, though small ones can be far off."}, "notes": ["The gradients are for atoms at rest. Vzz is the tensor's principal value of largest size. A coupling is the size of eQVzz/h, for the isotope's tabulated quadrupole moment Q (Stone, IAEA, INDC(NDS)-0833, 2021). A site's number counts its element's sites in the structure's order."], "values": {"sites": {"Ba1": {"Vzz_1e21_V_per_m2": -0.78, "asymmetry": 0.0, "isotope": "137Ba", "quadrupole_coupling_size_MHz": 4.42, "highest_NQR_line_MHz": 2.21}, "Ba2": {"Vzz_1e21_V_per_m2": -10.5, "asymmetry": 0.1, "isotope": "137Ba", "quadrupole_coupling_size_MHz": 60.1, "highest_NQR_line_MHz": 30.1}, "Ga": {"Vzz_1e21_V_per_m2": -4.81, "asymmetry": 0.18, "Vzz_axis": "at 41° to its shortest bond (to Ga)", "isotope": "69Ga", "quadrupole_coupling_size_MHz": 19.9, "highest_NQR_line_MHz": 10.0}, "F": {"Vzz_1e21_V_per_m2": 0.51, "asymmetry": 0.0}}}, "structure": {"cell": {"a": 7.779, "c": 14.54}, "sites": [["Ba", "4d", "1/3", "2/3", 0.0202], ["Ba", "6f", 0.3524, 0, 0.25], ["Ga", "12g", 0.0213, 0.2091, 0.9243], ["F", "4d", "1/3", "2/3", 0.2046]], "relaxed_in": "r²SCAN", "starting_structure": "a guess, made by putting other elements into another crystal's structure, and relaxing or resizing it with learned potentials"}, "ground_state": {"method": "r²SCAN", "program": "dft", "energy_above_hull_meV_per_atom": 0, "magnetic_order": "none"}, "notes_on_the_results": {"notes": ["By Löwdin's projections, Ga's p orbital along the axis of Vzz holds 0.83 electrons, and the two across it 0.67 each on average. These counts move charge from anions to cations, so they compare only between sites with like neighbours, and to about 0.03 electron. In our tests an imbalance of under 0.2 electron followed the gradient poorly.", "The remaining notes are on the crystal's structure and ground state.", "At its size, the gap in r²SCAN is typically 20 to 40% too narrow, by our tests, and can be under half the real one."]}, "run_times": {"this_property": ["r²SCAN single point with electric field gradients (26 atoms, 75 k-points): 8 s on 16 vCPUs (AMD EPYC).", "r²SCAN single point (26 atoms, 75 k-points): 13 s on 16 vCPUs (AMD EPYC).", "Together these used 5.6 vCPU-minutes."]}}